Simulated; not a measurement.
{"formula": "Hf2PS", "space_group": "R3m", "property": "orbital make-up of the electronic states", "method": {"name": "r²SCAN, with Löwdin's projections of the states", "program": "our DFT code", "known_error": "In our tests on 61 crystals, our DFT code and VASP agreed within 0.05 eV on a centre and 1 point on a share nine times in ten, but another choice of orbitals often changes a share by 10 to 60% of itself, and typically moves a centre by 0.1 eV, or by 0.3 for an early metal's d and 0.7 for a metal's p."}, "notes": ["Our DFT code projects the states on free atoms' orbitals, made orthogonal by Löwdin's method, and our own script averages over energy, so counts and shares are approximate.", "A shell's centre is the mean energy of the middle 80% of its filled states, over all its element's atoms, and its marks are the means around their 10% and 90% points. Its count includes its share of the bonds, so a formally empty shell has one too.", "Energies are from the Fermi level, and states are counted down to −17 eV. A shell may have gaps between its marks, so its centre is a mean and needn't be a level. Weight in a distant band can pull a mark far out, and the centre too.", "Densities of states are of both spins, and are converged to about 5%, except beside narrow peaks and in dips. Those at the Fermi level are averaged over about 0.1 eV, so beside a steep edge they take in its tail.", "The rest of the states lies in shells that aren't named, such as most elements' outer s, or in no orbital, as between the atoms. Most metals' empty p shells aren't projected on, so their neighbours' counts and shares take in part of that weight.", "These states are calculated without spin–orbit coupling, which would split Hf 5d."], "values": {"filled_shells": {"Hf 5d": {"electrons_per_atom": 3.2, "centre_eV": -3.95, "lower_mark_eV": null, "upper_mark_eV": -0.5}, "P 3p": {"electrons_per_atom": 3.7, "centre_eV": -4.83, "lower_mark_eV": -6.9, "upper_mark_eV": -3.3}, "S 3p": {"electrons_per_atom": 4.5, "centre_eV": -5.96, "lower_mark_eV": -7.5, "upper_mark_eV": -4.2}}, "states_at_the_fermi_level_per_eV_per_atom": 0.57, "mean_states_per_eV_per_atom_in_ranges_from_the_fermi_level": {"−1.5 to 0 eV": 0.3, "−0.3 to 0 eV": 0.51, "0 to 0.3 eV": 0.72, "0 to 1.5 eV": 0.59}, "shares_at_the_fermi_level_percent": {"Hf 5d": 78, "P 3p": 7, "S 3p": 3, "the rest": 11}, "states_at_the_fermi_level_per_eV_per_atom_of_its_element": {"Hf 5d": 0.9, "P 3p": 0.16, "S 3p": 0.08}}, "structure": {"cell": {"a": 3.55, "c": 19.41}, "sites": [["Hf", "3a", 0, 0, 0], ["Hf", "3a", 0, 0, 0.1769], ["P", "3a", 0, 0, 0.5882], ["S", "3a", 0, 0, 0.4194]], "relaxed_in": "r²SCAN", "starting_structure": "a calculated one from the Alexandria database"}, "ground_state": {"method": "r²SCAN", "program": "our DFT code", "energy_above_hull_meV_per_atom": 159, "magnetic_order": "none"}, "notes_on_the_results": {"notes": ["Part of Hf 5d lies far down, among the s bands, which pull its lower mark down to −10.2 eV, so that isn't given as a value.", "Within 1.5 eV of the Fermi level the density of states, per eV and atom and averaged over about 0.1 eV, is highest (0.77) at +0.25 eV. Within 1.5 eV of the Fermi level it is lowest (0.13) at −0.85 eV."]}, "run_times": {"this_property": ["Our DFT code, r²SCAN single point with density of states (4 atoms, 12×12×12 k-mesh, 22×22×22 k-mesh for the density of states): 48 s on 16 vCPUs (Intel Xeon)."]}}